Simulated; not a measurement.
{"formula": "Sn3Te", "space_group": "P4/mmm", "property": "relaxed structure and formation energy", "method": {"name": "r²SCAN+rVV10", "program": "dft", "known_error": "On compounds with a large volume per atom in our tests, it missed measured formation enthalpies by 0.06 eV per atom and volumes by 1.7% on average. Its competing phases and elements may have used one too. Put on one zero, their energies agreed within 0.13 meV per atom in nine of ten, but about one magnetic run in fifty ended in another state."}, "notes": ["A learned potential took the relaxation's first steps, and DFT finished it. No distortion of lower symmetry was looked for, except any that an order of spins or orbitals brings, so the crystal may be unstable against one.", "The values with spin–orbit coupling rest on a further run, with no atom moved. All the others leave it out.", "The hull is built from a list of measured and predicted phases of these elements, in the same method. Most of those were relaxed by a learned potential and then loosely by DFT, which in a few left the potential's cell as it was.", "The states at the Fermi level are averaged over about 0.1 eV.", "A label such as Sn1 counts that element's sites, in the structure's order.", "The formation energy is relative to grey Sn and trigonal Te."], "structure": {"cell": {"a": 4.361, "c": 6.198}, "sites": [["Sn", "1a", 0, 0, 0], ["Sn", "1b", 0, 0, 0.5], ["Sn", "1c", 0.5, 0.5, 0], ["Te", "1d", 0.5, 0.5, 0.5]], "relaxed_in": "r²SCAN+rVV10", "before_relaxation": {"source": "a calculated one from the Alexandria database", "space_group": "P4/mmm", "cell": {"a": 4.428, "c": 6.222}, "sites": [["Sn", "1a", 0, 0, 0], ["Sn", "1b", 0, 0, 0.5], ["Sn", "1c", 0.5, 0.5, 0], ["Te", "1d", 0.5, 0.5, 0.5]]}}, "values": {"formation_energy_eV_per_atom": -0.075, "energy_above_hull_meV_per_atom": 67, "cohesive_energy_eV_per_atom": 3.3, "band_gap_eV": 0.0, "states_at_fermi_level_per_eV_per_atom": 0.37, "unenhanced_sommerfeld_coefficient_mJ_per_K2_per_mol_of_atoms": 0.88, "density_g_per_cm3": 6.81, "volume_Å3_per_atom": 29.47, "magnetic_order": "none", "formation_energy_with_spin_orbit_eV_per_atom": -0.068, "band_gap_with_spin_orbit_eV": 0.0, "states_at_fermi_level_with_spin_orbit_per_eV_per_atom": 0.39, "dimensions_of_bonding": 3, "is_polar": false, "nearest_neighbours_Å": {"Sn–Sn": 3.08, "Sn–Te": 3.08}, "neighbours": {"Sn1": "6 Sn (4 at 3.08 and 2 at 3.10 Å) [octahedron]", "Sn2": "4 Te at 3.08 Å and 2 Sn at 3.10 Å", "Sn3": "4 Sn at 3.08 Å and 2 Te at 3.10 Å", "Te": "6 Sn (4 at 3.08 and 2 at 3.10 Å) [TeSn₆ octahedron]"}, "lowest_mixture_of_other_formulas": [{"formula": "SnTe", "space_group": "Fm-3m", "share_of_atoms": 0.5, "formation_energy_eV_per_atom": -0.283, "structure_is_from": "the Materials Project"}, {"formula": "Sn", "share_of_atoms": 0.5}], "energy_above_that_mixture_meV_per_atom": 67}, "notes_on_the_results": {"notes": ["Through its 4 Te, Sn2 shares edges with 4 Sn, and corners with 12 Sn (Sn–Te–Sn 90 to 180°). Through its 2 Te, Sn3 shares corners with 10 Sn (Sn–Te–Sn 90 to 180°).", "Another structure of this formula, one from the Materials Project in space group I4/mmm, lies 231 meV per atom above the crystal.", "No moments survive from a start with parallel spins."]}, "run_times": {"relaxation_and_ground_state": ["The learned potential PET-MAD, first guess at the structure, which DFT may not use (4 atoms): 14 s on 4 vCPUs (AMD EPYC).", "r²SCAN+rVV10 single point, 3 runs (4 atoms): from 7 s (72 k-points, spin-polarised) to 8 s (256 k-points, light settings) on 4 vCPUs (AMD EPYC), summing to 22 s.", "r²SCAN+rVV10 relaxation (4 atoms, 294 k-points, 5 steps): 12 s on 4 vCPUs (AMD EPYC).", "r²SCAN+rVV10 relaxation (4 atoms, 1,792 k-points, 4 steps): 11 s on 16 vCPUs (AMD EPYC).", "r²SCAN+rVV10 single point with band energies (4 atoms, 392 k-points, bands at 186 k-points): 15 s on 4 vCPUs (AMD EPYC).", "r²SCAN+rVV10 single point with density of states (4 atoms, 1,372 k-points): 18 s on 4 vCPUs (AMD EPYC).", "r²SCAN+rVV10+SOC single point with density of states (4 atoms, 1,372 k-points): 13 s on 16 vCPUs (AMD EPYC).", "Together these used 12 vCPU-minutes."]}}